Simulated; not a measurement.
{"formula": "AmZn3P3", "space_group": "Cmcm", "property": "orbital make-up of the electronic states", "method": {"name": "r²SCAN, with Löwdin's projections of the states", "program": "our DFT code", "known_error": "In our tests on 61 crystals, our DFT code and VASP agreed within 0.05 eV on a centre and 1 point on a share nine times in ten, but another choice of orbitals often changes a share by 10 to 60% of itself, and typically moves a centre by 0.1 eV, or by 0.3 for an early metal's d and 0.7 for a metal's p."}, "notes": ["Our DFT code projects the states on free atoms' orbitals, made orthogonal by Löwdin's method, and our own script averages over energy, so counts and shares are approximate.", "A shell's centre is the mean energy of the middle 80% of its filled states, over all its element's atoms, and its marks are the means around their 10% and 90% points. Its count includes its share of the bonds, so a formally empty shell has one too.", "In our tests against measurement (in arXiv:1505.05245 and arXiv:2007.11150), r²SCAN put the d states of Zn and Cd 1.6 to 3.2 eV too high.", "Energies are from the Fermi level, and states are counted down to −12 eV, or −17 for Am 6d, Zn 3d and P 3p. A shell may have gaps between its marks, so its centre is a mean and needn't be a level. Weight in a distant band can pull a mark far out, and the centre too.", "In reality the 5f states of Am are much changed by spin–orbit coupling and by correlation, which are left out, so their figures are only a rough guide.", "Densities of states are of both spins, and are converged to about 5%, except beside narrow peaks and in dips. Those at the Fermi level are averaged over about 0.1 eV, so beside a steep edge they take in its tail.", "The rest of the states lies in shells that aren't named, such as most elements' outer s, or in no orbital, as between the atoms. Most metals' empty p shells aren't projected on, so their neighbours' counts and shares take in part of that weight.", "The d shell of Am is wide enough to take in part of the neighbours' states, so its weight in the filled states and at the Fermi level can be too high.", "The remaining notes are on the crystal's structure and ground state.", "The crystal's relaxation began in space group Ama2 with 14 atoms in the primitive cell, and ended within 0.03 Å of the higher symmetry of space group Cmcm.", "Nearly all the compounds of Am from which the hull is built are copies of like elements' compounds, so a missing competing phase is likelier than usual.", "A partly filled 5f shell has several states in r²SCAN, and a calculation can end in one that is up to 0.1 eV per atom above the lowest, with another gap and another ranking of the magnetic orders. In our tests, r²SCAN's volumes for metals with moments on americium ran from 4 to 15% too large. In our tests against measurement, r²SCAN bound trivalent americium too weakly, by about 0.8 eV for each Am atom, and tetravalent by 0.4. So it can make americium divalent where it really isn't.", "The ground state's moments on americium are the spins alone, without the orbital moments that spin–orbit coupling brings. In trivalent americium, the usual kind, the orbital moment cancels the spin, so americium may really have no moment.", "DFT can miss strong correlation in the 5f bands of americium, so the real states at the Fermi level may be quite different.", "r²SCAN can give a metal moments that are too large, or that the real one lacks, and can choose the wrong order."], "caution": "The crystal's structure or ground state is in some doubt; see the notes after the results.", "structure": {"cell": {"a": 4, "b": 6.936, "c": 19.687}, "sites": [["Am", "4a", 0, 0, 0], ["Zn", "4c", 0, 0.3099, 0.25], ["Zn", "8f", 0, 0.3319, 0.6282], ["P", "4c", 0, 0.6422, 0.25], ["P", "8f", 0, 0.3338, 0.0859]], "relaxed_in": "r²SCAN", "starting_structure": "a guess, made by putting other elements into another crystal's structure, with its cell estimated from like compounds, by learned potentials and a fit to DFT's volumes"}, "values": {"filled_shells": {"Am 6d": {"electrons_per_atom": 2.3, "centre_eV": null, "lower_mark_eV": null, "upper_mark_eV": -1.2}, "Am 5f": {"electrons_per_atom": 6.6, "centre_eV": -0.72, "lower_mark_eV": -1.6, "upper_mark_eV": -0.4}, "Zn 3d": {"electrons_per_atom": 10.0, "centre_eV": -7.14, "lower_mark_eV": -7.5, "upper_mark_eV": -6.6}, "P 3p": {"electrons_per_atom": 4.3, "centre_eV": -2.73, "lower_mark_eV": -5.8, "upper_mark_eV": -1.0}}, "states_at_the_fermi_level_per_eV_per_atom": 0.39, "mean_states_per_eV_per_atom_in_ranges_from_the_fermi_level": {"−1.5 to 0 eV": 0.9, "−0.3 to 0 eV": 0.39, "0 to 0.3 eV": 0.3, "0 to 1.5 eV": 0.12}, "shares_at_the_fermi_level_percent": {"Am 5f": 53, "P 3p": 35, "Am 6d": 5, "Zn 3d": 2, "the rest": 5}, "states_at_the_fermi_level_per_eV_per_atom_of_its_element": {"Am 6d": 0.12, "Am 5f": 1.45, "Zn 3d": 0.014, "P 3p": 0.32}}, "ground_state": {"method": "r²SCAN", "program": "our DFT code", "energy_above_hull_meV_per_atom": 19, "magnetic_order": "antiferromagnetic", "kind_of_order_is_decided_in_this_method": false}, "notes_on_the_results": {"notes": ["Part of Am 6d lies far down, among the s bands, which pull its lower mark down to −10.6 eV, and can pull its centre too, which comes out at −4.43 eV, so neither is given as a value.", "Within 1.5 eV of the Fermi level the density of states, per eV and atom and averaged over about 0.1 eV, is highest (1.80) at −0.55 eV. It stays above half of that from −0.93 to −0.38 eV. Within 1.5 eV of the Fermi level it is lowest (0.040) at +1.00 eV.", "The remaining notes are on the crystal's structure and ground state.", "The magnetic order is undecided, since the lowest states are too close to rank with confidence."]}, "run_times": {"this_property": ["Our DFT code, r²SCAN single point with density of states (14 atoms, 300 k-points, 1,444-point k-mesh for the density of states, spin-polarised): 5.7 min on 16 vCPUs (Intel Xeon)."]}}